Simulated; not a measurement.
{"formula": "RbIO4", "space_group": "I4_1/a", "property": "infrared spectrum", "method": {"name": "r²SCAN, from the harmonic vibrations at Γ and the Born charges", "program": "dft", "known_error": "In our tests of r²SCAN on 200 measured infrared and Raman lines of 41 crystals, half of the frequencies were within 1.6% and nine in ten within 7%, soft ones worst, but no intensity was compared with a measurement."}, "notes": ["By symmetry, the optical modes are 3Ag + 5Bg + 5Eg, seen in Raman spectra alone; 4Au + 4Eu, seen in infrared spectra alone; and 3Bu, seen in neither.", "Only a few kinds of bond are examined in naming a mode's motion, so it may also stretch others.", "The lines are at their harmonic, transverse frequencies. Stability away from Γ wasn't calculated. Intensities are areas, averaged over directions and for a mole of the formula as it's written. A relative one has the largest as 100, and is null where symmetry forbids the line. Brackets give the direction of the field that is absorbed. Only the main shares of the kinetic energy are given.", "The values leave out spin–orbit coupling.", "The remaining notes are on the crystal's structure and ground state.", "The gap in r²SCAN is typically 20 to 30% too narrow, by our tests."], "values": {"infrared_active_lines": 8, "strongest_line_cm-1": 853, "its_intensity_km_per_mol": 595, "total_intensity_km_per_mol": 1398, "highest_polar_longitudinal_frequency_cm-1": 884, "lines": [{"frequency_cm-1": 53, "symmetry": "Bg", "relative_intensity": null, "raman_active": true, "kinetic_energy": "I 53%, Rb 28%, O 19%", "motion": "shifts IO₄ groups"}, {"frequency_cm-1": 72, "symmetry": "Eg", "relative_intensity": null, "raman_active": true, "kinetic_energy": "Rb 73%, I 17%"}, {"frequency_cm-1": 81, "symmetry": "Eu (⊥ c)", "relative_intensity": 10, "raman_active": false, "kinetic_energy": "O 55%, Rb 37%"}, {"frequency_cm-1": 87, "symmetry": "Eg", "relative_intensity": null, "raman_active": true, "kinetic_energy": "I 52%, O 26%, Rb 22%", "motion": "shifts IO₄ groups"}, {"frequency_cm-1": 97, "symmetry": "Au (∥ c)", "relative_intensity": 4, "raman_active": false, "kinetic_energy": "Rb 69%, I 21%"}, {"frequency_cm-1": 106, "symmetry": "Bg", "relative_intensity": null, "raman_active": true, "kinetic_energy": "Rb 72%, I 18%"}, {"frequency_cm-1": 109, "symmetry": "Eu (⊥ c)", "relative_intensity": 3, "raman_active": false, "kinetic_energy": "O 56%, Rb 32%"}, {"frequency_cm-1": 122, "symmetry": "Bu", "relative_intensity": null, "raman_active": false, "kinetic_energy": "O 100%", "motion": "turns IO₄ groups"}, {"frequency_cm-1": 129, "symmetry": "Ag", "relative_intensity": null, "raman_active": true, "kinetic_energy": "O 100%", "motion": "turns IO₄ groups"}, {"frequency_cm-1": 150, "symmetry": "Eg", "relative_intensity": null, "raman_active": true, "kinetic_energy": "O 93%", "motion": "turns IO₄ groups"}, {"frequency_cm-1": 253, "symmetry": "Au (∥ c)", "relative_intensity": 14, "raman_active": false, "kinetic_energy": "O 89%", "motion": "bends IO₄ groups"}, {"frequency_cm-1": 266, "symmetry": "Ag", "relative_intensity": null, "raman_active": true, "kinetic_energy": "O 100%", "motion": "bends IO₄ groups"}, {"frequency_cm-1": 282, "symmetry": "Bg", "relative_intensity": null, "raman_active": true, "kinetic_energy": "O 99%", "motion": "bends IO₄ groups"}, {"frequency_cm-1": 291, "symmetry": "Bu", "relative_intensity": null, "raman_active": false, "kinetic_energy": "O 100%", "motion": "bends IO₄ groups"}, {"frequency_cm-1": 300, "symmetry": "Eu (⊥ c)", "relative_intensity": 36, "raman_active": false, "kinetic_energy": "O 81%, I 19%", "motion": "bends IO₄ groups"}, {"frequency_cm-1": 309, "symmetry": "Au (∥ c)", "relative_intensity": 12, "raman_active": false, "kinetic_energy": "O 92%", "motion": "bends IO₄ groups"}, {"frequency_cm-1": 321, "symmetry": "Eg", "relative_intensity": null, "raman_active": true, "kinetic_energy": "O 86%", "motion": "bends IO₄ groups"}, {"frequency_cm-1": 330, "symmetry": "Bg", "relative_intensity": null, "raman_active": true, "kinetic_energy": "O 88%", "motion": "bends IO₄ groups"}, {"frequency_cm-1": 812, "symmetry": "Ag", "relative_intensity": null, "raman_active": true, "kinetic_energy": "O 100%", "motion": "stretches I–O symmetrically"}, {"frequency_cm-1": 814, "symmetry": "Bu", "relative_intensity": null, "raman_active": false, "kinetic_energy": "O 100%", "motion": "stretches I–O symmetrically"}, {"frequency_cm-1": 843, "symmetry": "Au (∥ c)", "relative_intensity": 56, "raman_active": false, "kinetic_energy": "O 86%", "motion": "stretches I–O antisymmetrically"}, {"frequency_cm-1": 848, "symmetry": "Eg", "relative_intensity": null, "raman_active": true, "kinetic_energy": "O 84%, I 16%", "motion": "stretches I–O antisymmetrically"}, {"frequency_cm-1": 853, "symmetry": "Eu (⊥ c)", "relative_intensity": 100, "raman_active": false, "kinetic_energy": "O 84%, I 16%", "motion": "stretches I–O antisymmetrically"}, {"frequency_cm-1": 859, "symmetry": "Bg", "relative_intensity": null, "raman_active": true, "kinetic_energy": "O 84%, I 16%", "motion": "stretches I–O antisymmetrically"}]}, "structure": {"origin_choice": 2, "cell": {"a": 5.954, "c": 12.894}, "sites": [["Rb", "4a", 0, 0.25, 0.125], ["I", "4b", 0, 0.25, 0.625], ["O", "16f", 0.1263, 0.0386, 0.7027]], "relaxed_in": "r²SCAN", "starting_structure": "a measured one from the Crystallography Open Database"}, "ground_state": {"method": "r²SCAN", "program": "dft", "energy_above_hull_meV_per_atom": 93, "magnetic_order": "none"}, "notes_on_the_results": {"notes": ["The Born charges, as means over directions and each element's atoms, are 1.34 for Rb, 3.31 for I and −1.16 for O. A line's dipole needn't follow from the mean Born charges, since their principal values run from −1.67 to −0.88 for O."]}, "run_times": {"this_property": ["r²SCAN DFPT Γ-point phonons, permittivity and Born charges with their ground state (12 atoms, 36 k-points, further k-points of its own for the field's response): 31 s on 16 vCPUs (Intel Xeon)."]}}